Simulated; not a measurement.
{"formula": "NbS3", "space_group": "P-1", "property": "Seebeck coefficient against doping and temperature", "of": {"carriers": "electrons"}, "method": {"name": "Boltzmann equation at a constant relaxation time, on HSE06's bands with spin–orbit coupling, as our own script fitted them to its levels and r²SCAN's", "program": "The DFT code and BoltzTraP2 26.3.1", "known_error": "In our tests on 16 doped crystals with gaps under 1 eV in r²SCAN, it missed 66 measured coefficients by 20 μV/K in the median, and nine in ten by under 70. Our checks add no k-points between the lines that a note describes, so a value can occasionally be off by several times what they show, above all where many bands cross near an edge, as in a supercell."}, "notes": ["Each mass is that of one parabolic band with as many electrons and the same conductivity or Seebeck coefficient. Those are of the electrons alone, and count the undoped crystal's own among them.", "While one sign of carrier conducts, the coefficient depends on how the relaxation time changes with energy, and not on its length. The second set of values has scattering in proportion to the density of states, which in doped crystals missed measurements by more, nearly always falling short, and sometimes had the wrong sign.", "Doping only moves the Fermi level in the static crystal's bands, which is crude at 10²¹ per cm³. Phonon drag and polarons are left out, and whether the crystal can be so doped or so heated isn't calculated."], "caution": "Some of these results are doubtful; see the notes after them.", "values": {"net_doping_per_cm3": [1e+18, 1e+19, 1e+20, 1e+21], "seebeck_coefficient_microvolt_per_K": {"300 K": [-507, -310, -135, -35], "600 K": [-605, -408, -219, -72], "900 K": [-599, -463, -270, -105]}, "seebeck_coefficient_with_scattering_by_density_of_states_microvolt_per_K": {"300 K": [-462, -267, -95, -13], "600 K": [-555, -358, -173, -35], "900 K": [-587, -411, -220, -56]}, "seebeck_coefficient_by_axis_microvolt_per_K": {"best conducting": {"300 K": [-504, -308, -137, -40], "600 K": [-612, -415, -229, -82], "900 K": [-656, -477, -284, -117]}, "second": {"300 K": [-516, -320, -138, -22], "600 K": [-598, -400, -207, -45], "900 K": [-546, -441, -246, -67]}, "third": {"300 K": [-481, -284, -92, null], "600 K": [-544, -346, -149, null], "900 K": [-61, -376, -190, null]}}, "conductivity_over_relaxation_time_1e18_per_ohm_m_s": {"300 K": [0.047, 0.46, 4.3, 40], "600 K": [0.043, 0.42, 4.2, 39], "900 K": [0.05, 0.41, 4.0, 38]}, "conductivity_over_relaxation_time_by_axis_1e18_per_ohm_m_s": {"best conducting": {"300 K": [0.089, 0.88, 7.9, 88], "600 K": [0.082, 0.82, 8.1, 87], "900 K": [0.098, 0.83, 8.3, 86]}, "second": {"300 K": [0.044, 0.44, 4.3, 31], "600 K": [0.041, 0.41, 4.0, 29], "900 K": [0.046, 0.37, 3.6, 26]}, "third": {"300 K": [0.0071, 0.069, 0.54, null], "600 K": [0.0046, 0.045, 0.37, null], "900 K": [0.0057, 0.032, 0.27, null]}}, "undoped_seebeck_coefficient_microvolt_per_K": {"600 K": -587, "900 K": -453}, "undoped_seebeck_coefficient_with_scattering_by_density_of_states_microvolt_per_K": {"600 K": -908, "900 K": -627}, "undoped_seebeck_coefficient_by_axis_microvolt_per_K": {"best conducting": {"600 K": -982, "900 K": -708}, "second": {"600 K": -419, "900 K": -295}, "third": {"600 K": 648, "900 K": 497}}, "undoped_conductivity_over_relaxation_time_1e18_per_ohm_m_s": {"600 K": 0.0004, "900 K": 0.023}, "undoped_conductivity_over_relaxation_time_by_axis_1e18_per_ohm_m_s": {"best conducting": {"600 K": 0.00064, "900 K": 0.038}, "second": {"600 K": 0.00043, "900 K": 0.023}, "third": {"600 K": 0.00015, "900 K": 0.0065}}, "undoped_carriers_of_each_sign_per_cm3": {"600 K": 7600000000000000.0, "900 K": 4.5e+17}, "fermi_level_above_the_conduction_band_bottom_eV": {"300 K": [-0.09, -0.03, 0.05, 0.29], "600 K": [-0.24, -0.12, 0.02, 0.28], "900 K": [-0.39, -0.22, -0.03, 0.26]}, "conductivity_mass_in_electron_masses": {"300 K": [0.6, 0.61, 0.66, 0.71], "600 K": [0.66, 0.66, 0.68, 0.72], "900 K": [0.69, 0.69, 0.7, 0.75]}, "seebeck_mass_in_electron_masses": {"300 K": [1.1, 1.1, 1.1, 1.2], "600 K": [1.2, 1.2, 1.2, 1.2], "900 K": [1.2, 1.2, 1.2, 1.3]}, "highest_power_factor_over_relaxation_time_1e10_W_per_m_K2_s": {"300 K": 8.6, "600 K": 25, "900 K": 43}, "doping_at_that_power_factor_per_cm3": {"300 K": 3e+20, "600 K": 4e+20, "900 K": 6e+20}, "seebeck_coefficient_at_that_power_factor_microvolt_per_K": {"300 K": -82, "600 K": -131, "900 K": -138}, "with_a_coefficient_of_at_least_100_microvolt_per_K": {"highest_power_factor_over_relaxation_time_1e10_W_per_m_K2_s": {"300 K": 8.2}, "doping_at_that_power_factor_per_cm3": {"300 K": 2e+20}, "seebeck_coefficient_at_that_power_factor_microvolt_per_K": {"300 K": -100}}, "gap_of_these_bands_eV": 1.09}, "structure": {"cell": {"a": 4.995, "b": 6.755, "c": 9.184, "alpha": 90.07, "beta": 97.19, "gamma": 90.02}, "sites": [["Nb", "2i", 0.2137, 0.0973, 0.3447], ["Nb", "2i", 0.2166, 0.6492, 0.3537], ["S", "2i", 0.0244, 0.6229, 0.8127], ["S", "2i", 0.0352, 0.133, 0.837], ["S", "2i", 0.26, 0.3661, 0.544], ["S", "2i", 0.2651, 0.8856, 0.5633], ["S", "2i", 0.3661, 0.8678, 0.1564], ["S", "2i", 0.3779, 0.3764, 0.1857]], "relaxed_in": "r²SCAN+rVV10", "starting_structure": "a calculated one from the Materials Project"}, "ground_state": {"method": "r²SCAN+rVV10", "program": "dft", "energy_above_hull_meV_per_atom": 21, "magnetic_order": "none"}, "notes_on_the_results": {"notes": ["The bands are r²SCAN's, corrected by a fit to HSE06's own levels at 38 k-points. Near the edges the fit misses a point that is left out of it by about 3 meV, on average.", "The bands have a gap of 1.09 eV, against a gap of 0.48 eV in r²SCAN with spin–orbit coupling.", "Within 0.3 eV of their bottom, the conduction bands have minima at a point near k = (0.46, 0, 0.17) (2 valleys) and at the zone-boundary point k = (0.5, 0, 0) (one valley, 0.11 eV higher). Here k is in the reciprocal axes of the conventional cell. Valleys with a barrier of under 15 meV between them count as one. Where two bands cross, the interpolation can make the crossing look like a valley.", "The sums count the calculated bands' states within 1.2 eV of the band edges, with BoltzTraP2's limit on the Fermi function's argument (fd._FD_XMAX) set to 60. For the second set, our script finds the mean squared velocity at each energy in bins of 0.005 meV, on up to eight randomly shifted k-meshes.", "BoltzTraP2 interpolated the bands from 2,740 k-points that symmetry leaves distinct, and misses further points near the edges by about 1 meV. The crystal's lattice planes lie up to 9.1 Å apart, so each k-point near a band edge was put on a line of 16 across the zone, at right angles to those planes. As a check, the sums were repeated with lines of half as many, and with a Fourier series that is smoother from one line to the next, each time with other random shifts. That changes the given tables of Seebeck coefficients and conductivities by 2% or less, with a coefficient's size taken as at least 86 μV/K and at most 500. The values along an axis are null wherever it conducts under 2% as well as the best, since the fit's errors of a few meV can exceed the bands' own dispersion along it.", "The undoped crystal's own electrons and holes change the coefficient by 10 μV/K or more up to 10¹⁸ per cm³ at 900 K, and the second set's often at heavier doping and lower temperature too. Those values hang on the gap, and on giving electrons and holes the same relaxation time.", "The undoped values hang on the gap, and the coefficient above all on the assumption that electrons and holes have the same relaxation time. At 600 K they hold only for a perfect crystal, since a real one's defects can outnumber so few carriers. At 300 K so few carriers cross the gap that they aren't given.", "The values without an axis are for grains of all orientations side by side. In so low a symmetry the axes are the conductivity's principal ones, which are found anew at each doping and temperature. It can conduct under 5% as well along the third as it does at best, so the coefficient there is of little use, and a few carriers of the other sign can set it.", "The highest power factor is sought among the dopings of 10¹⁷ to 10²¹ per cm³ that give the coefficient the carriers' own sign, and leave the Fermi level within 0.5 eV of the gap. At 300 K its coefficient is under 100 μV/K in size, so the carriers' own conduction of heat would leave a poor thermoelectric.", "The remaining notes are on the crystal's structure and ground state.", "The crystal lies 21 meV per atom above another structure of this formula, one from the Materials Project in space group P2_1/m.", "In r²SCAN+rVV10, a gap as narrow as this crystal's is often half the real one, or less."]}, "run_times": {"this_property": ["r²SCAN single point, 2 runs (16 atoms): 10 s (36 k-points) and 17 s (128 k-points) on 4 vCPUs.", "r²SCAN single point with band energies, 2 runs (16 atoms, 84 k-points): 8 s (bands at 76 k-points) and 23 s (bands at 230 k-points) on 16 vCPUs.", "r²SCAN single point with band energies, 2 runs (16 atoms, 84 k-points): 12 s (bands at 30 k-points) and 19 s (bands at 15 k-points) on 4 vCPUs.", "r²SCAN+SOC single point with band energies, 29 runs (16 atoms, 72 k-points): from 21 s (bands at 8 k-points) to 4.0 min (bands at 108 k-points) on 16 vCPUs, summing to 49 min.", "Gaussian-process model of a hybrid's correction to the bands, 3 runs: 2 to 3 s each on 4 vCPUs (AMD EPYC), summing to 7 s.", "HSE06+SOC single point with band energies, 2 runs (16 atoms, 12 k-points, light settings): 3.7 min (bands at 18 k-points) and 4.8 min (bands at 12 k-points) on 16 vCPUs.", "BoltzTraP2, band interpolation and Boltzmann transport, 3 runs (16 atoms, 11 bands): from 22 s (1,372 irreducible k-points) to 61 s (2,740 irreducible k-points) on 4 vCPUs (AMD EPYC), summing to 2.2 min.", "BoltzTraP2, band interpolation and search for valleys (16 atoms, 11 bands, 592 irreducible k-points): 7 s on 4 vCPUs (AMD EPYC).", "Together these used 16 vCPU-hours."]}}